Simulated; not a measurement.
{"molecule": "MoO2H(iPr-amd)", "what": "The cross section and rate for the ionisation of (N,N'-diisopropylacetamidinato)hydridodioxomolybdenum by electrons, with its polarisability, in the gas", "formula": "C8H18MoN2O2", "ligands": {"iPr-amd": "N,N'-diisopropylacetamidinato"}, "about": "Each species is calculated as one molecule in vacuum, in its lowest form found. Molecules are chosen to fill series, and some have never been made.", "method": {"structure": "The lowest form found of the neutral, a singlet, from starts that the learned potential OrbMol-v2 proposed. It was relaxed in ωB97X-D3(BJ), in PySCF.", "cross_section": "The binary-encounter-Bethe (BEB) model of Kim and Rudd (Phys. Rev. A 50, 3954), a formula with no fitted constant, on the binding and kinetic energies of Hartree–Fock orbitals from PySCF 2.15.1. Those are in def2-TZVP. The level with the largest share (99%) of the orbital that ωB97X-D3(BJ)'s ion lacks is moved to ωB97M-V's vertical ionisation energy, as is any that lies above that, and the others keep Hartree–Fock's energies, which are often too deep. The rates depend strongly on those levels, so they're rougher than the peak. It's the total over all the ions that a collision gives, but leaves out excitation followed by autoionisation. Orbitals of like energies are listed together. Atoms beyond Ne have that basis uncontracted, and SBKJC core potentials, after Huo and Kim (Chem. Phys. Lett. 319, 576). Ionisation from those cores is left out.", "on_G₀W₀'s_levels": "The same sum, on ωB97X-D3(BJ)'s orbitals in that basis, with their binding energies from PySCF's G₀W₀ (density-fitted, by analytic continuation), and with no level moved. Each estimates a band of the photoelectron spectrum, without spin–orbit coupling, though beyond about 20 eV a real band often breaks up into satellites. Levels that DFT puts deeper than 40 eV only keep DFT's energies, and are marked so. A level's make-up is Löwdin's, in the free atoms' orbitals.", "dipole_and_polarisability": "ωB97M-V without its VV10 term, in PySCF, with all electrons in x2c-TZVPPall and diffuse functions. The polarisability is the electronic part alone, from the dipole in small static fields."}, "checks_against_measurements": ["On 1 measured peak cross section of a transition metal's compound, BEB on Hartree–Fock's levels is off by 0.30 Å² (2.0%), but that is too few to judge. BEB on G₀W₀'s levels is off by 9.7%.", "The rates, and the cross sections away from the peak, aren't checked.", "On 23 measured first photoelectron bands of transition metals' compounds (mostly closed shells), G₀W₀ is off by a mean of 0.25 eV (2.6%) and at most 0.7 eV, which passes the limit of 5% that was set beforehand. Their deeper levels aren't checked.", "On 16 measured polarisabilities (of hydrides, halides, three metallocenes and OsO4), ωB97M-V is off by a mean of 0.31 Å³ (3.6%), which passes the limit of 6% that was set beforehand, as do its trends. It had no case like this one, so this counts as unchecked."], "vertical_ionisation_energy_eV": {"ωB97M-V": 8.48, "PBE0-D3(BJ)": 8.3, "r²SCAN-D4": 8.18, "B2GP-PLYP-D3(BJ)": 8.44}, "Hartree–Fock_orbitals_[binding_eV,kinetic_eV,electrons]": [[9.8, 47.9, 2, "moved to the ionisation energy"], [11.3, 43.1, 2], [12.3, 62.9, 2], [12.5, 49.8, 2], [12.9, 42.0, 4], [13.4, 35.5, 2], [13.6, 41.0, 2], [13.7, 34.6, 2], [14.1, 40.5, 6], [14.4, 37.5, 2], [14.9, 30.7, 6], [15.2, 38.7, 2], [15.5, 51.4, 2], [15.8, 46.1, 2], [16.0, 35.9, 4], [16.7, 29.1, 4], [17.0, 27.4, 2], [17.8, 29.9, 2], [18.7, 32.8, 2], [19.3, 32.6, 2], [20.4, 36.9, 2], [21.6, 38.7, 2], [23.5, 40.1, 2], [25.7, 35.0, 4], [27.8, 42.2, 2], [27.9, 37.1, 2], [29.5, 37.9, 2], [32.6, 48.8, 2], [33.0, 82.0, 4], [35.8, 49.5, 2], [53.6, 50.5, 4], [54.5, 49.6, 2], [85.2, 33.1, 2], [306.5, 435.9, 16], [423.8, 601.8, 4], [559.4, 794.6, 4]], "BEB_cross_section_Å²": {"10 eV": 0.229, "12 eV": 0.585, "15 eV": 2.21, "20 eV": 8.08, "30 eV": 17.7, "50 eV": 26.6, "70 eV": 29.0, "100 eV": 29.0, "200 eV": 23.8, "500 eV": 14.3, "1000 eV": 8.77}, "its_peak": {"eV": 82, "Å²": 29.3}, "BEB_rate_coefficient_for_Maxwellian_electrons_m³_per_s": {"kT = 2 eV": {"value": 4.5e-16, "with_the_methods'_highest_and_lowest_ionisation_energies": [4.5e-16, 5.1e-16]}, "kT = 3 eV": {"value": 3.9e-15, "with_the_methods'_highest_and_lowest_ionisation_energies": [3.9e-15, 4.1e-15]}, "kT = 5 eV": {"value": 2.9e-14, "with_the_methods'_highest_and_lowest_ionisation_energies": [2.9e-14, 3e-14]}, "kT = 10 eV": {"value": 1.7e-13, "with_the_methods'_highest_and_lowest_ionisation_energies": [1.7e-13, 1.7e-13]}}, "on_G₀W₀'s_levels": {"G₀W₀_levels_[binding_eV,kinetic_eV,electrons,make-up]": [[8.7, 50.3, 2, "77% N 2p"], [10.0, 47.8, 2, "32% O 2p, 25% H 1s"], [10.4, 65.6, 2, "97% O 2p"], [11.0, 51.4, 2, "42% O 2p, 26% N 2p"], [11.6, 44.2, 2, "33% C 2p, 25% O 2p"], [11.9, 42.2, 2, "42% C 2p, 22% O 2p"], [12.1, 42.8, 2, "27% O 2p, 24% Mo 4d"], [12.2, 38.3, 2, "41% C 2p, 31% H 1s"], [12.8, 34.3, 2, "60% C 2p, 30% H 1s"], [12.8, 42.7, 2, "30% C 2p, 27% O 2p"], [12.9, 39.4, 4, "45% C 2p, 24% H 1s"], [13.0, 44.7, 2, "29% O 2p, 27% C 2p"], [13.6, 51.1, 2, "48% O 2p, 30% Mo 4d"], [13.7, 37.9, 4, "39% C 2p, 24% H 1s"], [13.8, 33.4, 4, "48% C 2p, 31% H 1s"], [13.8, 43.8, 2, "34% C 2p, 27% O 2p"], [14.7, 30.8, 4, "61% C 2p, 26% H 1s"], [15.4, 29.8, 4, "60% C 2p, 25% H 1s"], [15.9, 29.2, 4, "60% C 2p, 20% H 1s"], [16.9, 33.6, 2, "57% C 2p"], [17.4, 32.4, 2, "52% C 2p, 27% N 2p"], [18.1, 36.4, 2, "41% C 2p"], [19.3, 39.9, 2, "29% C 2p, 28% H 1s"], [20.7, 41.0, 2, "29% C 2s, 23% N 2p"], [22.6, 35.9, 4, "48% C 2s, 32% H 1s"], [24.0, 43.6, 2, "40% C 2s, 21% C 2p"], [24.3, 38.0, 2, "43% C 2s, 26% H 1s"], [25.5, 38.9, 2, "58% C 2s"], [27.0, 83.3, 4, "80% O 2s"], [27.5, 49.7, 2, "35% N 2s, 25% C 2s"], [30.0, 50.1, 2, "40% N 2s, 33% C 2s"], [47.2, 50.2, 4, "96% Mo 4p", "DFT's"], [47.9, 49.4, 2, "92% Mo 4p", "DFT's"], [74.4, 33.2, 2, "95% Mo 4s", "DFT's"], [280.4, 435.5, 16, "99% C 1s", "DFT's"], [392.6, 601.3, 4, "100% N 1s", "DFT's"], [522.9, 793.9, 4, "100% O 1s", "DFT's"]], "BEB_cross_section_Å²": {"10 eV": 0.172, "12 eV": 0.89, "15 eV": 4.02, "20 eV": 11.5, "30 eV": 22.5, "50 eV": 31.9, "70 eV": 34.3, "100 eV": 33.8, "200 eV": 27.3, "500 eV": 16.3, "1000 eV": 9.91}, "its_peak": {"eV": 78, "Å²": 34.4}, "BEB_rate_coefficient_for_Maxwellian_electrons_m³_per_s": {"kT = 2 eV": 6.7e-16, "kT = 3 eV": 5.8e-15, "kT = 5 eV": 4.1e-14, "kT = 10 eV": 2.2e-13}, "agreement": "Its first level, at 8.73 eV, is 3% above ωB97M-V's vertical ionisation energy. Its peak is 17% above that on Hartree–Fock's levels, and its rate at kT = 3 eV is 49% above theirs."}, "in_ωB97M-V": {"dipole_moment_D": 6.92, "mean_polarisability_Å³": 23.4}, "atoms_in_ωB97X-D3(BJ)_Å": "Mo 0.000 0.000 0.000; O -1.342 0.213 -0.988; O -0.342 0.205 1.636; H 0.779 1.484 -0.267; C 0.313 -3.252 1.997; C -0.009 -3.203 0.502; C -1.514 -3.209 0.245; N 0.557 -2.011 -0.120; C 1.839 -1.772 -0.382; C 2.954 -2.772 -0.282; N 1.971 -0.503 -0.722; C 3.238 0.172 -0.975; C 3.073 1.162 -2.125; C 3.750 0.849 0.298; H -0.086 -2.355 2.496; H -0.137 -4.142 2.464; H 1.399 -3.286 2.173; H 0.428 -4.087 0.003; H -1.992 -2.346 0.736; H -1.972 -4.126 0.647; H -1.728 -3.147 -0.832; H 3.533 -2.783 -1.216; H 2.571 -3.781 -0.089; H 3.636 -2.489 0.534; H 3.973 -0.591 -1.285; H 2.719 0.650 -3.033; H 2.336 1.936 -1.860; H 4.030 1.657 -2.350; H 3.029 1.607 0.639; H 3.883 0.117 1.111; H 4.717 1.344 0.118", "run_times": ["ωB97X-D3(BJ) relaxations of a neutral species, with its vibrations, and its single points in four functionals and with spin–orbit coupling, and its ions at that structure, its Hartree–Fock orbitals and its dipole in small fields, in PySCF (31 atoms): 3,178 s on 16 vCPUs (AMD EPYC).", "ωB97X-D3(BJ) single points of a neutral and its cation, with the neutral's Hartree–Fock orbitals and G0W0 levels, in PySCF (31 atoms): 590 s on 16 vCPUs (AMD EPYC)."]}